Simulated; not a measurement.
{"formula": "Ta2Fe3Ir", "space_group": "P6_3/mmc", "property": "magnetic moments under pressure", "method": {"name": "r²SCAN, from cells of slightly less and more volume with the shape and atoms relaxed, at 0 K", "program": "dft", "known_error": "In our tests of r²SCAN on three strongly magnetic metals, the net moment's fall with pressure was within 12% of the measured one in two of them, but three times too small in YFe₂, and in 29 crystals whose d ln m/d ln V was 1 or more, another meta-GGA found no magnetic order in half, and typically differed by a factor of two in the rest."}, "notes": ["The values leave out spin–orbit coupling.", "The remaining notes are on the crystal's structure and ground state.", "r²SCAN puts the magnetic metals Cr, Fe and Co too low in energy beside many of their compounds, so one that has been made can seem unstable, most of all where that element is among its competing phases.", "r²SCAN can give a metal moments that are too large, or that the real one lacks, and can choose the wrong order."], "values": {"log_moment_slope_with_log_volume": 1.37, "hydrostatic_bulk_modulus_GPa": 209}, "structure": {"cell": {"a": 4.898, "c": 8.146}, "sites": [["Ta", "4f", "1/3", "2/3", 0.0579], ["Fe", "6h", 0.8265, 0.653, 0.25], ["Ir", "2a", 0, 0, 0]], "relaxed_in": "r²SCAN", "starting_structure": "a calculated one from the Alexandria database"}, "ground_state": {"method": "r²SCAN", "program": "dft", "energy_above_hull_meV_per_atom": 51, "magnetic_order": "antiferromagnetic"}, "notes_on_the_results": {"notes": ["With 2% less and more volume (steps of 0.02 in ln V), and the shape and atoms relaxed, in the same magnetic order, the pressure changes by +4.33 and −4.03 GPa, which is a bulk modulus of 209 GPa. Each 1% of volume changes a by 0.36% and c by 0.28%.", "The integral of the spin density's size, which is 1.51 μB per atom, changes by −2.86% when squeezed and by +2.60% when stretched, so d ln m/d ln V is 1.37."]}, "run_times": {"this_property": ["r²SCAN relaxation in a fixed cell, 5 runs (12 atoms, 600 k-points, spin-polarised): from 17 s to 61 s (both of those: 3 steps) on 16 vCPUs, summing to 3.9 min."]}}